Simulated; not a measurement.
{"formula": "NaSr3Be3(BO3)3F4", "space_group": "R3m", "property": "Bader charges", "method": {"name": "r²SCAN, with Bader's analysis of the density", "program": "our DFT code", "known_error": "In our tests on over 100 crystals, our DFT code's and VASP's mean charges of an element differed by 0.01 e in the median, and by about 0.3 e at most, in perchlorates, where our DFT code's match a calculation with all the electrons."}, "notes": ["Sites are numbered by element in the order of the structure's list, and are given only where an element's atoms differ by 0.05 e or more.", "A Bader charge is not an oxidation state: in a salt it's usually smaller, and in an alloy it also counts how the atoms share the space.", "Our own script averages the atoms' charges, and gives any maximum of the density on a bond between two like atoms of a non-metal or metalloid to those atoms.", "The remaining notes are on the crystal's structure and ground state.", "The gap in r²SCAN is typically 20 to 30% too narrow, by our tests."], "values": {"mean_charges_e": {"Na": 0.9, "Sr": 1.71, "Be": 1.76, "B": 2.41, "O": -1.67, "F": -0.88}, "charges_of_unlike_sites_e": {"F1": -0.94, "F2": -0.87}, "mean_basin_volumes_Å3": {"Na": 8.5, "Sr": 16.8, "Be": 1.3, "B": 1.6, "O": 15.7, "F": 14.4}}, "structure": {"cell": {"a": 10.506, "c": 8.373}, "sites": [["Na", "3a", 0, 0, 0.0003], ["Sr", "9b", 0.1308, 0.8692, 0.6671], ["Be", "9b", 0.242, 0.758, 0.9687], ["B", "9b", 0.1556, 0.8444, 0.1921], ["O", "9b", 0.2297, 0.7703, 0.1554], ["O", "18c", 0.0059, 0.2413, 0.2095], ["F", "3a", 0, 0, 0.2788], ["F", "9b", 0.2397, 0.7603, 0.4977]], "relaxed_in": "r²SCAN", "starting_structure": "a measured one from the Crystallography Open Database"}, "ground_state": {"method": "r²SCAN", "program": "our DFT code", "energy_above_hull_meV_per_atom": 44, "magnetic_order": "none"}, "run_times": {"this_property": ["Our DFT code, r²SCAN single point with Bader charges (23 atoms, 175 k-points): 48 s on 4 vCPUs (AMD EPYC)."]}}